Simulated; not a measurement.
{"formula": "La2MnFeSi4", "space_group": "Amm2", "property": "electric field gradients and quadrupole couplings", "method": {"name": "r²SCAN", "program": "dft", "known_error": "In our tests on 74 crystals, none a known magnet or with a U, 83 quadrupole couplings lay typically 10% from the measured ones, but small ones can be far off, and in four salts with nearly degenerate d orbitals Fe's Mössbauer splittings were mostly 1.6 to 3 times too large."}, "notes": ["The gradients are for atoms at rest. Vzz is the tensor's principal value of largest size. A coupling is the size of eQVzz/h, for the isotope's tabulated quadrupole moment Q (Stone, IAEA, INDC(NDS)-0833, 2021). A site's number counts its element's sites in the structure's order.", "The gradients are those of the magnetic state, whose order, uneven filling of the orbitals or slight distortion can give a site a gradient or an asymmetry that the structure's symmetry forbids. Where it makes a site's atoms differ, the largest is given. An NQR line leaves out the hyperfine field of that order, which would split it.", "The remaining notes are on the crystal's structure and ground state.", "r²SCAN puts the magnetic metals Cr, Fe and Co too low in energy beside many of their compounds, so one that has been made can seem unstable, most of all where that element is among its competing phases.", "r²SCAN can give a metal moments that are too large, or that the real one lacks, and can choose the wrong order."], "caution": "Some of these results are doubtful; see the notes after them.", "values": {"sites": {"La1": {"Vzz_1e21_V_per_m2": 2.5, "asymmetry": 0.55, "isotope": "139La", "quadrupole_coupling_size_MHz": 12.5, "highest_NQR_line_MHz": 2.59}, "La2": {"Vzz_1e21_V_per_m2": -2.24, "asymmetry": 0.11, "isotope": "139La", "quadrupole_coupling_size_MHz": 11.2, "highest_NQR_line_MHz": 2.39}, "Mn": {"Vzz_1e21_V_per_m2": 0.19, "asymmetry": 0.96, "Vzz_axis": "along b", "isotope": "55Mn", "quadrupole_coupling_size_MHz": 1.55, "highest_NQR_line_MHz": 0.413}, "Fe": {"Vzz_1e21_V_per_m2": 3.13, "asymmetry": 0.44}, "Si1": {"Vzz_1e21_V_per_m2": -3.27, "asymmetry": 0.45}, "Si2": {"Vzz_1e21_V_per_m2": 4.66, "asymmetry": 0.07}, "Si3": {"Vzz_1e21_V_per_m2": 4.37, "asymmetry": 0.41}, "Si4": {"Vzz_1e21_V_per_m2": -3.32, "asymmetry": 0.44}}}, "structure": {"cell": {"a": 4.128, "b": 4.26, "c": 17.346}, "sites": [["La", "2a", 0, 0, 0], ["La", "2b", 0.5, 0, 0.2055], ["Mn", "2a", 0, 0, 0.3522], ["Fe", "2b", 0.5, 0, 0.8529], ["Si", "2a", 0, 0, 0.6376], ["Si", "2a", 0, 0, 0.7828], ["Si", "2b", 0.5, 0, 0.4241], ["Si", "2b", 0.5, 0, 0.5675]], "relaxed_in": "r²SCAN", "starting_structure": "a calculated one from the Open Quantum Materials Database"}, "ground_state": {"method": "r²SCAN", "program": "dft", "energy_above_hull_meV_per_atom": 15, "magnetic_order": "antiferromagnetic", "kind_of_order_is_decided_in_this_method": false}, "notes_on_the_results": {"notes": ["By Löwdin's projections, Mn's d orbitals hold 5.66 electrons, and dxy + dx²−y² − (dxz + dyz)/2 − dz² is +0.06, with z along the axis of Vzz. These counts move charge from anions to cations, so they compare only between sites with like neighbours, and to about 0.03 electron. A positive imbalance makes Vzz more positive, but uneven p orbitals, which aren't counted, often outweigh it.", "At La1, La2, Fe, Si1, Si2, Si3 and Si4, a coarser mesh of k-points may change the gradient by up to a quarter, or by 0.04 × 10²¹ V/m² where it is small.", "Where the asymmetry is near 1, Vzz's sign and axis say little.", "The remaining notes are on the crystal's structure and ground state.", "The magnetic order is undecided, since the lowest states are too close to rank with confidence.", "Against the structure on which the magnetic orders were first compared, the lowest one's relaxation strains the crystal by up to 1.8% and shifts atoms by up to 0.06 Å."]}, "run_times": {"this_property": ["r²SCAN single point with electric field gradients, 2 runs (16 atoms, spin-polarised): 40 s (288 k-points) and 89 s (624 k-points) on 16 vCPUs (AMD EPYC).", "r²SCAN single point (16 atoms, 288 k-points, spin-polarised): 48 s on 16 vCPUs (AMD EPYC).", "Together these used 47 vCPU-minutes."]}}